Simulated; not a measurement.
{"formula": "Dy3SnC", "space_group": "Pm-3m", "property": "electric field gradients and quadrupole couplings", "method": {"name": "r²SCAN", "program": "our DFT code", "known_error": "In our tests on 74 crystals, 83 quadrupole couplings of various elements lay typically 10% from the measured ones, and within 25% four times in five, though small ones can be far off."}, "notes": ["The gradients are for atoms at rest. Vzz is the tensor's principal value of largest size.", "Spin–orbit coupling is left out, which can move the gradients at and beside Sn. In our tests it moved some heavy elements' by next to nothing, and Bi's in Bi₂Se₃ by over half.", "In our tests on five metals of lanthanides with 4f in the core, each relaxed in both codes, our DFT code's and VASP's gradients at atoms other than the lanthanide and Pt differed by up to a quarter, and small ones and their asymmetries by more.", "The remaining notes are on the crystal's structure and ground state.", "Dy is calculated as trivalent, with its 4f electrons held in the core, so their moment and levels are left out. Its PAW file is pslibrary's, regenerated with an added f projector that was set by agreement with VASP.", "The ground state's values with spin–orbit coupling are our DFT code's without it, plus the changes that VASP finds in r²SCAN, since our DFT code can't add it with our PAW files that hold 4f electrons in the core."], "structure": {"cell": {"a": 4.87}, "sites": [["Dy", "3c", 0, 0.5, 0.5], ["Sn", "1a", 0, 0, 0], ["C", "1b", 0.5, 0.5, 0.5]], "relaxed_in": "r²SCAN", "starting_structure": "a calculated one from the Materials Project"}, "values": {"sites": {"Dy": {"Vzz_1e21_V_per_m2": null}, "Sn": {"Vzz_1e21_V_per_m2": 0.0}, "C": {"Vzz_1e21_V_per_m2": 0.0}}}, "ground_state": {"method": "r²SCAN", "program": "our DFT code", "energy_above_hull_meV_per_atom": 0, "magnetic_order_without_4f_moments": "none"}, "notes_on_the_results": {"notes": ["In 10²¹ V/m², Vzz comes out as −51.0 (asymmetry 0.00) at Dy. That isn't given as a value, since the 4f electrons are frozen as a round shell, which leaves out their own gradient."]}, "run_times": {"this_property": ["Our DFT code, r²SCAN single point with electric field gradients, 2 runs (5 atoms): 7 s (13×13×13 k-mesh) and 11 s (3,456 k-points) on 4 vCPUs (AMD EPYC)."]}}